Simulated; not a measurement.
{"formula": "Sb2Se3", "space_group": "Fdd2", "property": "electric field gradients and quadrupole couplings", "method": {"name": "r²SCAN+rVV10", "program": "dft", "known_error": "In our tests on 74 crystals, 83 quadrupole couplings of various elements lay typically 10% from the measured ones, and within 25% four times in five, though small ones can be far off."}, "notes": ["The gradients are for atoms at rest. Vzz is the tensor's principal value of largest size. A coupling is the size of eQVzz/h, for the isotope's tabulated quadrupole moment Q (Stone, IAEA, INDC(NDS)-0833, 2021). A site's number counts its element's sites in the structure's order.", "Spin–orbit coupling is left out, which can move the gradients at and beside Sb. In our tests it moved some heavy elements' by next to nothing, and Bi's in Bi₂Se₃ by over half.", "The remaining notes are on the crystal's structure and ground state.", "The ground state's two gaps alone don't show whether spin–orbit coupling has inverted the bands.", "With spin–orbit coupling a gap in r²SCAN+rVV10 is usually too narrow, unless the bands are inverted, so it needn't be nearer the real one than the gap without."], "caution": "The crystal's structure or ground state is in some doubt; see the notes after the results.", "values": {"sites": {"Sb": {"Vzz_1e21_V_per_m2": -10.3, "asymmetry": 0.11, "Vzz_axis": "towards a neighbouring Se", "isotope": "121Sb", "quadrupole_coupling_size_MHz": 135, "highest_NQR_line_MHz": 40.5}, "Se1": {"Vzz_1e21_V_per_m2": 6.5, "asymmetry": 0.15}, "Se2": {"Vzz_1e21_V_per_m2": -15.6, "asymmetry": 0.47}}}, "structure": {"cell": {"a": 12.58, "b": 13.102, "c": 6.902}, "sites": [["Sb", "16b", 0.1213, 0.1967, 0], ["Se", "8a", 0, 0, 0.0743], ["Se", "16b", 0.0502, 0.1352, 0.6148]], "relaxed_in": "r²SCAN+rVV10", "starting_structure": "a calculated one from the Alexandria database"}, "ground_state": {"method": "r²SCAN+rVV10", "program": "dft", "energy_above_hull_meV_per_atom": 107, "magnetic_order": "none"}, "notes_on_the_results": {"notes": ["Among the atoms of Sb, Vzz lies along 4 different directions.", "By Löwdin's projections, Sb's p orbital along the axis of Vzz holds 0.87 electrons, and the two across it 0.82 each on average. These counts move charge from anions to cations, so they compare only between sites with like neighbours, and to about 0.03 electron. In our tests an imbalance of under 0.2 electron followed the gradient poorly.", "The remaining notes are on the crystal's structure and ground state.", "The crystal lies 107 meV per atom above another structure of this formula, a measured one (COD 1537807) in space group Pnma, whose strongest bonds, judged by their lengths, form chains.", "In r²SCAN+rVV10, a gap as narrow as this crystal's is often half the real one, or less."]}, "run_times": {"this_property": ["r²SCAN+rVV10 single point with electric field gradients (10 atoms, 160 k-points): 28 s on 4 vCPUs (AMD EPYC).", "r²SCAN+rVV10 single point (10 atoms, 160 k-points): 47 s on 4 vCPUs (AMD EPYC).", "Together these used 5.0 vCPU-minutes."]}}